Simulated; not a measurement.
{"formula": "FrPuF6", "space_group": "R-3", "property": "effective masses", "method": {"name": "r²SCAN without spin–orbit coupling or phonons, as the bare bands' conductivity masses, averaged over each edge's carriers at 300 K", "program": "The DFT code and BoltzTraP2 26.3.1"}, "notes": ["A carrier's mass is the harmonic mean over directions.", "The distance to the next band is the least at one k-point, among the states within 0.1 eV of the edge.", "A density-of-states mass is that of one band with both spins which would hold as many carriers.", "The moments are held in their order, which a real crystal may have lost at 300 K. Another order, even of nearly the same energy, can halve or double a heavy mass.", "Values are capped at 50 mₑ. A heavier mass is only rough, and the interpolation's noise can make it far too light.", "In reality an actinide's 5f bands are much changed by spin–orbit coupling and by correlation, which are left out, so the figures for any edge that is made of them are only a rough guide.", "Coordinates of k are in the reciprocal axes of the conventional cell.", "The remaining notes are on the crystal's structure and ground state.", "Nearly all the compounds of Fr from which the hull is built are copies of like elements' compounds, so a missing competing phase is likelier than usual.", "A partly filled 5f shell has several states in r²SCAN, and a calculation can end in one that is up to 0.1 eV per atom above the lowest, with another gap and another ranking of the magnetic orders.", "r²SCAN puts the filled 5f levels of plutonium too high and the empty ones too low, so the real gap may be much wider than r²SCAN's, as it was by 1.5 to 2 eV in our tests of three dioxides.", "r²SCAN can choose the wrong magnetic order, or give one to a crystal that really has none."], "caution": "Some of these results are doubtful; see the notes after them.", "structure": {"cell": {"a": 8.12, "c": 8.43}, "sites": [["Fr", "3a", 0, 0, 0], ["Pu", "3b", 0, 0, 0.5], ["F", "18f", 0.0451, 0.2227, 0.6459]], "relaxed_in": "r²SCAN", "starting_structure": "a guess, made by putting other elements into another crystal's structure, with its cell estimated from like compounds, by learned potentials and a fit to DFT's volumes"}, "values": {"electron_mass_mₑ": "over 50", "electron_masses_by_direction_mₑ": {"in the ab plane": "over 50", "along c": "over 50"}, "electron_density_of_states_mass_mₑ": 34, "effective_density_of_conduction_states_at_300_K_per_cm3": 5e+21, "conduction_bottom_at": "zone-boundary point k = (0, 1, 0.5)", "distance_to_the_next_conduction_band_of_its_spin_eV": 0.71, "distance_to_the_conduction_bottom_of_the_other_spin_eV": 0.33, "hole_mass_mₑ": "over 50", "hole_masses_by_direction_mₑ": {"in the ab plane": "over 50", "along c": "over 50"}, "hole_density_of_states_mass_mₑ": 40, "effective_density_of_valence_states_at_300_K_per_cm3": 6.4e+21, "valence_top_at": "zone-boundary point k = (0.5, 0.5, 0)", "distance_to_the_next_valence_band_of_its_spin_eV": 0.0, "distance_to_the_valence_top_of_the_other_spin_eV": 1.34}, "ground_state": {"method": "r²SCAN", "program": "dft", "energy_above_hull_meV_per_atom": 0, "magnetic_order": "ferromagnetic", "kind_of_order_is_decided_in_this_method": false}, "notes_on_the_results": {"notes": ["The conduction band comes within 0.02 eV of its bottom at the zone-boundary point k = (0.5, 0.5, 0) too.", "Electrons, whose edge lies at the zone-boundary point k = (0, 1, 0.5): 4200 mₑ in the ab plane and 1500 along c, with a harmonic mean of 2700. Their band comes within 0.02 eV of that edge at the zone-boundary point k = (0.5, 0.5, 0), where the gap counts as direct. Their density-of-states mass, that of one band with both spins which would hold as many carriers as all their valleys do, is 34.0 mₑ. At the edge's own wavevector, the next band of its spin lies 0.76 eV higher. Among the states within 0.1 eV of the edge, that vertical distance falls to about 0.71 eV. The other spin's edge lies about 0.33 eV higher.", "Holes, whose edge lies at the zone-boundary point k = (0.5, 0.5, 0): 97 mₑ in the ab plane and 140 along c, with a harmonic mean of 110. Their density-of-states mass, that of one band with both spins which would hold as many carriers as all their valleys do, is 40.2 mₑ. At the edge's own wavevector, the next band of its spin lies 0.03 eV lower. Among the states within 0.1 eV of the edge, that vertical distance falls to zero. The other spin's edge lies about 1.34 eV lower.", "HSE06 leaves no gap, so the real crystal may be a semimetal without these band edges.", "The interpolation failed our checks on a uniform k-mesh of 320 points, so these masses are from one of 1,024, with any finer points near the band edges.", "The remaining notes are on the crystal's structure and ground state.", "The ground state's moments on plutonium are the spins alone, without the orbital moments that spin–orbit coupling brings. The real moments on plutonium, and their order, may be quite different, or they may vanish.", "The magnetic order is undecided, since the lowest states are too close to rank with confidence."], "on_the_method": {"known_error": "We have no test on magnets or on bands as narrow as its electrons' and holes', whose masses depend strongly on the functional, and whose real carriers often hop as small polarons."}}, "run_times": {"this_property": ["r²SCAN single point with band energies, 10 runs (8 atoms, 324 k-points, spin-polarised): from 39 s (bands at 1 k-point) to 97 s (bands at 56 k-points) on 16 vCPUs, summing to 10 min.", "BoltzTraP2, band interpolation and Boltzmann transport, 2 runs (8 atoms, 5 bands): 4 s (72 irreducible k-points) and 4 s (283 irreducible k-points) on 4 vCPUs (AMD EPYC).", "Together these used 2.8 vCPU-hours."]}}